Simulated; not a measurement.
{"formula": "CsAcTa2O7", "space_group": "P4/mmm", "property": "band gap", "method": {"name": "HSE06, without phonons or spin–orbit coupling, but for the values that name the coupling", "program": "dft", "known_error": "In our tests on 25 oxides of early transition metals to which it gave 2 to 4 eV, HSE06 missed the measured gap, mostly an edge of absorption, by 0.4 eV on average, and was usually too wide."}, "notes": ["The change that spin–orbit coupling makes to the gap is from HSE06 made self-consistent with it."], "structure": {"cell": {"a": 3.916, "c": 11.51}, "sites": [["Cs", "1a", 0, 0, 0], ["Ac", "1b", 0, 0, 0.5], ["Ta", "2h", 0.5, 0.5, 0.2969], ["O", "1d", 0.5, 0.5, 0.5], ["O", "2h", 0.5, 0.5, 0.1426], ["O", "4i", 0, 0.5, 0.3322]], "relaxed_in": "r²SCAN", "starting_structure": "a calculated one from the Alexandria database"}, "values": {"band_gap_eV": 3.93, "gap_type": "indirect", "valence_top_at": "M", "conduction_bottom_at": "Γ", "least_direct_gap_eV": 4.16, "least_direct_gap_at": "Γ", "band_gap_with_spin_orbit_eV": 3.86, "least_direct_gap_with_spin_orbit_eV": 3.99}, "ground_state": {"method": "r²SCAN", "program": "dft", "energy_above_hull_meV_per_atom": 0, "band_gap_eV": 2.87, "band_gap_with_spin_orbit_eV": 2.81, "magnetic_order": "none"}, "run_times": {"this_property": ["HSE06 single point with band energies, 2 runs (11 atoms): 10 s (18 k-points, bands at 1 k-point) and 23 s (50 k-points, bands at 5 k-points) on 16 vCPUs (Intel Xeon).", "HSE06+SOC single point with band energies (11 atoms, 18 k-points, bands at 1 k-point): 2.1 min on 32 vCPUs (Intel Xeon).", "Together these used 77 vCPU-minutes."]}}